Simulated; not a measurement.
{"formula": "Cs2SnI6", "space_group": "Fm-3m", "property": "relaxed structure and ground state", "method": {"name": "PBE0", "program": "dft", "in_general": "The crystal is relaxed with density functional theory in a plane-wave PAW code, using PBE0, a hybrid functional with a quarter of exact exchange, with spin. DFT starts from a learned potential's guess (PET-MAD or PET-OMat) where that lies near the starting structure, and from the starting structure too where the guess goes far. A few collinear magnetic orders are tried wherever a moment survives, and the relaxation keeps the starting symmetry unless such an order lowers it. All this is at 0 K, for perfectly ordered crystals, without zero-point energy, spin–orbit coupling, a Hubbard U or long-range dispersion forces. Here r²SCAN relaxes each crystal first and searches its magnetic orders. PBE0 then relaxes it again on a coarser k-mesh, and its energy is corrected to the usual mesh by the change that r²SCAN shows between the two. In HSE06, where we tested it, that leaves an error of about 2 meV per atom in an insulator, and up to 20 in a metal. Where both functionals give a crystal no moments and a gap of over 0.15 eV, and r²SCAN shows that the coarser mesh displaces its structure, that is corrected in the same way.", "caveats": ["Spin–orbit coupling, which is left out, may narrow this gap. In our tests on 207 iodides, pooled over methods from PBE and r²SCAN to hybrids and G₀W₀, it took 0.2 eV off the gap in the median, and up to 0.5."]}, "values": {"volume_Å3_per_atom": 47.29, "density_g_per_cm3": 4.47, "formation_energy_eV_per_atom": -1.036, "band_gap_eV": 1.84, "least_direct_gap_eV": 1.84, "magnetic_order": "none"}, "structure": {"cell": {"a": 11.941}, "sites": [["Cs", "8c", 0.25, 0.25, 0.25], ["Sn", "4a", 0, 0, 0], ["I", "24e", 0.24, 0, 0]], "relaxed_in": "PBE0", "starting_structure": "a measured one from the Crystallography Open Database", "before_relaxation": {"space_group": "Fm-3m", "cell": {"a": 11.628}, "sites": [["Cs", "8c", 0.25, 0.25, 0.25], ["Sn", "4a", 0, 0, 0], ["I", "24e", 0.2454, 0, 0]]}}, "measured": ["Measured at an unlisted temperature: a = 11.628 Å (Stoumpos et al., Inorganic Chemistry, 2013; COD 4335642). The relaxed volume is 8.3% larger. In the measured cell, the relaxed fractional coordinates put every atom within 0.07 Å of its measured place."], "notes_on_the_results": {"notes": ["Relaxed Cs₂SnI₆: space group Fm-3m, 9 atoms in the primitive cell, 47.29 Å³ per atom, 4.47 g/cm³", "Neighbours: Cs has 12 I at 4.22 Å [CsI₁₂ cuboctahedron]. Sn has 6 I at 2.87 Å [SnI₆ octahedron]. I has 1 Sn at 2.87 Å and 4 Cs at 4.22 Å.", "Formation energy: −1.036 eV per atom, from bcc Cs (space group Im-3m), grey Sn (space group Fd-3m) and solid I₂ (space group Cmce).", "Magnetism: no moments.", "r²SCAN had relaxed the crystal to 46.10 Å³ per atom.", "Band gap (PBE0): 1.84 eV, direct, at Γ. Spin–orbit coupling, which is left out, may narrow this gap. In our tests on 207 iodides, pooled over methods from PBE and r²SCAN to hybrids and G₀W₀, it took 0.2 eV off the gap in the median, and up to 0.5. On this structure r²SCAN's gap is 0.66 eV, and direct."]}, "run_times": {"this_calculation": ["r²SCAN single point, 3 runs (9 atoms): from 4 s (3×3×3 k-mesh) to 9 s (3×3×3 k-mesh, spin-polarised) on 4 vCPUs (Intel Xeon), summing to 20 s.", "r²SCAN relaxation, 2 runs (9 atoms): 12 s (5×5×5 k-mesh, 2 steps) and 16 s (4×4×4 k-mesh, 6 steps) on 4 vCPUs (Intel Xeon).", "PBE0 relaxation (9 atoms, 3×3×3 k-mesh, 5 steps): 95 s on 16 vCPUs (Intel Xeon).", "r²SCAN single point with band energies, 2 runs (9 atoms, 4×4×4 k-mesh): 5 s (bands at 2 k-points) and 10 s (bands at 32 k-points) on 4 vCPUs (Intel Xeon).", "PBE0 single point (9 atoms, 4×4×4 k-mesh): 51 s on 16 vCPUs (Intel Xeon).", "Together these used 43 vCPU-minutes."]}}